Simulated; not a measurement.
{"formula": "Ga2TeS2", "space_group": "Cc", "property": "effective masses", "method": {"name": "r²SCAN without spin–orbit coupling or phonons, as the bare bands' conductivity masses, averaged over each edge's carriers at 300 K", "program": "The DFT code and BoltzTraP2 26.3.1", "known_error": "In our tests against HSE06 with spin–orbit coupling, r²SCAN's mean masses were 8% off for the electrons of 12 semiconductors and 13% off for the holes of nine, which were mostly too light."}, "notes": ["A carrier's mass is the harmonic mean over directions.", "The distance to the next band is the least at one k-point, among the states within 0.1 eV of the edge.", "Spin–orbit coupling on its heavy atoms can change the masses markedly.", "Coordinates of k are in the reciprocal axes of the conventional cell."], "caution": "The crystal's structure or ground state is in some doubt; see the notes after the results.", "structure": {"cell": {"a": 11.749, "b": 6.976, "c": 7.102, "beta": 120.39}, "sites": [["Ga", "4a", 0, 0.073, 0], ["Ga", "4a", 0.1628, 0.4174, 0.4807], ["Te", "4a", 0.218, 0.1032, 0.6861], ["S", "4a", 0.0417, 0.402, 0.1004], ["S", "4a", 0.369, 0.4304, 0.1209]], "relaxed_in": "r²SCAN", "starting_structure": "a calculated one from the Open Quantum Materials Database"}, "values": {"electron_mass_mₑ": 0.24, "electron_masses_by_direction_mₑ": {"at 3° from the normal to the ab plane": 0.17, "at 3° from a": 0.3, "along b": 0.32}, "electron_density_of_states_mass_mₑ": 0.24, "effective_density_of_conduction_states_at_300_K_per_cm3": 2.9e+18, "conduction_bottom_at": "Γ", "distance_to_the_next_conduction_band_eV": 0.42, "hole_mass_mₑ": 1.0, "hole_masses_by_direction_mₑ": {"at 3° from c": 0.47, "at 3° from the normal to the bc plane": 2.4, "along b": 2.6}, "hole_density_of_states_mass_mₑ": 2.0, "effective_density_of_valence_states_at_300_K_per_cm3": 7.2e+19, "valence_top_at": "near k = (0, 0.25, 0)", "distance_to_the_next_valence_band_eV": 1.07}, "ground_state": {"method": "r²SCAN", "program": "dft", "energy_above_hull_meV_per_atom": 76, "magnetic_order": "none"}, "notes_on_the_results": {"notes": ["The remaining notes are on the crystal's structure and ground state.", "The crystal lies 76 meV per atom above another structure of this formula, one from the Materials Project in space group I4_1md.", "Without spin–orbit coupling, a narrow gap in r²SCAN of a compound of Sb, Te, Hg or Tl can be too wide as well as too narrow."]}, "run_times": {"this_property": ["r²SCAN single point with band energies, 5 runs (10 atoms, 96 k-points): from 11 s (bands at 68 k-points) to 22 s (bands at 284 k-points) on 16 vCPUs, summing to 84 s.", "r²SCAN single point with band energies, 2 runs (10 atoms, 96 k-points): 12 s (bands at 18 k-points) and 13 s (bands at 1 k-point) on 4 vCPUs (AMD EPYC).", "BoltzTraP2, band interpolation and Boltzmann transport (10 atoms, 3 bands, 590 irreducible k-points): 21 s on 4 vCPUs (AMD EPYC).", "Together these used 25 vCPU-minutes."]}}